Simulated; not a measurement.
{"formula": "Nb2NiRuSn2", "space_group": "I-42d", "property": "point defect", "of": {"defect": "Ge on Sn's site"}, "method": {"name": "r²SCAN supercell at one k-point, searched from several starting structures in PBEsol, corrected for its size, and set against HSE06's band edges", "program": "VASP 6.6.1, with our DFT code for the band edges and the permittivity, and pydefect 0.10.1 for the correction"}, "notes": ["Charges from +2 to −2 were calculated, in a supercell of 60 atoms whose images lie 11.4 Å apart. There, at one mean-value k-point, away from Γ, VASP relaxed 15 defect structures with PBEsol, and then, with r²SCAN, the best at each charge that the defect held. A relaxation stops, often at its first step in the second functional, once it is predicted to gain under 4 meV more in the first or 8 meV in the second, and that gain is counted. One that runs out of steps may have up to 50 meV left. The size correction (after Kumagai and Oba) uses a static permittivity of 35 to 36 by axis.", "An electron that might trap itself beside it wasn't sought. Only the nearest neighbours are listed, so longer bonds may be left out.", "The remaining notes are on the crystal's structure and ground state.", "In an intermetallic compound, boride, carbide or silicide of a transition metal, the gap in r²SCAN can be too wide as well as too narrow."], "values": {"host_band_gap_eV": 0.57, "stable_charges": [0], "transition_levels": [], "formation_energy_with_fermi_level_at_valence_band_top_eV": {"0": 0.42}, "formation_energy_with_fermi_level_in_mid_gap_eV": 0.42, "growth_for_these_energies": {"favours_the_defect": "most", "chemical_potentials_from_elements_at_0_K_eV": {"Ge": -0.59, "Sn": -0.01}, "in_equilibrium_with": ["solid Nb₂Ru₃Sn₂ from OQMD", "solid Nb₅Ge₃ from Alexandria", "solid Ru₃Sn₇ from the Materials Project", "solid NbNiGe from the Materials Project"]}}, "structure": {"cell": {"a": 6.085, "c": 12.134}, "sites": [["Nb", "8d", 0.2532, 0.25, 0.125], ["Ni", "4a", 0, 0, 0], ["Ru", "4b", 0, 0, 0.5], ["Sn", "8d", 0.7626, 0.25, 0.125]], "relaxed_in": "r²SCAN", "starting_structure": "a calculated one from the Open Quantum Materials Database"}, "ground_state": {"method": "r²SCAN", "program": "our DFT code", "energy_above_hull_meV_per_atom": 0, "magnetic_order": "none"}, "notes_on_the_results": {"notes": ["Aligned by the mean electrostatic potential, HSE06's valence-band top lies 0.32 eV below r²SCAN's, and its conduction-band bottom 0.10 eV below r²SCAN's, whose gap is 0.34 eV with the supercell's settings. These values leave out spin–orbit coupling, which hardly changes the ground state's gap. Unless it is said below, a deep level stays put while those edges move, so its depth changes by that edge's shift.", "The defect is neutral at every Fermi level, with no level in the gap.", "At a charge of 0, it has 2 Ni at 2.53 Å, 2 Ru at 2.59 Å and 6 Nb at 2.94 to 3.05 Å, where Sn had 2 Ni at 2.59 Å, 2 Ru at 2.68 Å and 6 Nb at 2.99 to 3.10 Å."], "on_the_method": {"known_error": "This sort of defect wasn't checked systematically, but donors' levels deeper than 0.1 eV were 0.4 eV from measured ones on average, and anion vacancies' 0.6 eV; formation energies were 0.5 eV off for Schottky and Frenkel pairs, nearly all in halides, and a like calculation of neutral oxygen vacancies was 0.8 eV off."}}, "run_times": {"this_property": ["Our DFT code, r²SCAN single point (12 atoms, 75 k-points): 10 s on 4 vCPUs (AMD EPYC).", "Our DFT code, HSE06 single point with band energies (12 atoms, 75 k-points, bands at 5 k-points): 2.4 min on 16 vCPUs (AMD EPYC).", "Our DFT code, r²SCAN single point with band energies (12 atoms, 75 k-points, bands at 4 k-points): 8 s on 4 vCPUs (AMD EPYC).", "Our DFT code, r²SCAN DFPT Γ-point phonons, permittivity and Born charges with their ground state (12 atoms, 200 k-points, further k-points of its own for the field's response): 2.6 min on 16 vCPUs (AMD EPYC).", "pydefect, finite-size charge corrections, 12 runs: 2 s each on 4 vCPUs (AMD EPYC), summing to 24 s.", "Its runs, timed or not, include those on the perfect crystal, and any on an element, but not those behind its hull of competing phases."]}}